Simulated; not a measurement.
{"formula": "BiNi2Te3", "space_group": "R-3m", "property": "relaxed structure and formation energy", "method": {"name": "r²SCAN+rVV10", "program": "dft", "known_error": "On layered crystals in our tests, it missed measured formation enthalpies by 0.08 eV per atom and volumes by 1.9% on average. Its competing phases and elements may have used any of our builds. Put on one zero, their energies agreed within 0.13 meV per atom in nine of ten, but about one magnetic run in fifty ended in another state."}, "notes": ["A learned potential took the relaxation's first steps, and DFT finished it. No distortion of lower symmetry was looked for, except any that an order of spins or orbitals brings, so the crystal may be unstable against one.", "The values with spin–orbit coupling rest on a further run, with no atom moved. All the others leave it out.", "The hull is built from a list of measured and predicted phases of these elements, in the same method. Most of those were relaxed by a learned potential and then loosely by DFT, which in a few left the potential's cell as it was.", "In our tests the cohesive energies of 22 transition metals missed by 0.4 eV per atom on average, and a compound carries its elements' errors in proportion.", "Without spin–orbit coupling, which lowers free atoms of Tl, Pb, Bi and Po, the cohesive energy is too high.", "The states at the Fermi level are averaged over about 0.1 eV.", "A label such as Ni1 counts that element's sites, in the structure's order."], "structure": {"cell": {"a": 7.496, "c": 17.69}, "sites": [["Bi", "6c", 0, 0, 0.2439], ["Ni", "3a", 0, 0, 0], ["Ni", "9e", 0.5, 0, 0], ["Te", "18h", 0.1651, 0.8349, 0.5916]], "relaxed_in": "r²SCAN+rVV10", "before_relaxation": {"source": "a calculated one from the Alexandria database", "space_group": "R-3m", "cell": {"a": 7.588, "c": 17.958}, "sites": [["Bi", "6c", 0, 0, 0.244], ["Ni", "3a", 0, 0, 0], ["Ni", "9e", 0.5, 0, 0], ["Te", "18h", 0.1653, 0.8347, 0.5929]]}}, "values": {"formation_energy_eV_per_atom": -0.175, "energy_above_hull_meV_per_atom": 49, "cohesive_energy_eV_per_atom": 3.49, "band_gap_eV": 0.0, "states_at_fermi_level_per_eV_per_atom": 0.46, "unenhanced_sommerfeld_coefficient_mJ_per_K2_per_mol_of_atoms": 1.08, "density_g_per_cm3": 8.21, "volume_Å3_per_atom": 23.91, "magnetic_order": "none", "formation_energy_with_spin_orbit_eV_per_atom": -0.184, "band_gap_with_spin_orbit_eV": 0.0, "states_at_fermi_level_with_spin_orbit_per_eV_per_atom": 0.4, "dimensions_of_bonding": 2, "is_polar": false, "nearest_neighbours_Å": {"Ni–Te": 2.53, "Bi–Ni": 2.68}, "neighbours": {"Bi": "3 Ni at 2.68 Å and 12 Te (3 at 3.61, 3 at 3.70 and 6 at 3.76 Å)", "Ni1": "6 Te at 2.56 Å [NiTe₆ octahedron, angles 85 to 95°]", "Ni2": "4 Te at 2.53 Å and 2 Bi at 2.68 Å", "Te": "3 Ni (2 at 2.53 and 1 at 2.56 Å) and 4 Bi (1 at 3.61, 1 at 3.70 and 2 at 3.76 Å)"}, "shortest_distances_of_other_pairs_Å": {"Ni–Ni": 3.75}, "lowest_mixture_of_other_formulas": [{"formula": "NiTe", "space_group": "R3m", "share_of_atoms": 0.556, "formation_energy_eV_per_atom": -0.208, "structure_is_by_analogy": true}, {"formula": "Bi2Te3", "space_group": "R-3m", "share_of_atoms": 0.278, "formation_energy_eV_per_atom": -0.268, "structure_is_from": "the Materials Project"}, {"formula": "BiNiTe", "space_group": "Pmn2_1", "share_of_atoms": 0.167, "formation_energy_eV_per_atom": -0.177, "structure_is_from": "OQMD"}], "energy_above_that_mixture_meV_per_atom": 45}, "notes_on_the_results": {"notes": ["Through its 12 Te, Bi shares faces with 6 Bi and 7 Ni, and corners with 12 Bi and 12 Ni. Through its 6 Te, Ni1 shares faces with 8 Bi, and edges with 6 Ni. Through its 4 Te, Ni2 shares faces with 2 Bi, edges with 2 Ni, and corners with 8 Bi and 4 Ni (Ni–Te–Ni 96°).", "The strongest bonds, judged by their lengths, form layers, and the shortest contact between those is Bi–Te at 3.70 Å.", "The formation energy is relative to rhombohedral Bi, ferromagnetic fcc Ni and trigonal Te.", "The crystal lies 49 meV per atom above another structure of this formula, one built by analogy with a form of Ni₂Te₃Se, in space group C2/m. That structure has a formation energy of −0.224 eV per atom and 23.4 Å³ per atom, and is listed with 12 atoms in its primitive cell. On its own mesh of k-points, that structure's gap is zero in r²SCAN+rVV10.", "No lower state came from starting with parallel or opposed spins."]}, "run_times": {"relaxation_and_ground_state": ["The learned potential PET-OMat, first guess at the structure, which DFT may not use (12 atoms): 16 s on 4 vCPUs (AMD EPYC).", "r²SCAN+rVV10 single point, 3 runs (12 atoms): from 19 s (128 k-points, light settings) to 23 s (50 k-points, spin-polarised) on 4 vCPUs (Intel Xeon), summing to 64 s.", "r²SCAN+rVV10 single point, 8 runs (spin-polarised, light settings): from 7 s to 21 s (both of those: 12 atoms, 5×5×5 k-mesh) on 16 vCPUs, summing to 89 s.", "r²SCAN+rVV10 relaxation, 2 runs (12 atoms): 15 s (5×5×5 k-mesh, 7 steps) and 21 s (7×7×7 k-mesh, 5 steps) on 16 vCPUs (Intel Xeon).", "r²SCAN+rVV10 single point with band energies (12 atoms, 196 k-points, bands at 101 k-points): 52 s on 16 vCPUs (Intel Xeon).", "r²SCAN+rVV10 single point with density of states (12 atoms, 4×4×4 k-mesh, 8×8×8 k-mesh for the density of states): 6 s on 16 vCPUs (AMD EPYC).", "r²SCAN+rVV10+SOC single point with density of states (12 atoms, 4×4×4 k-mesh, 8×8×8 k-mesh for the density of states): 14 s on 16 vCPUs (AMD EPYC).", "Together these used 58 vCPU-minutes."]}}